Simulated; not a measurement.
{"formula": "Li2MnIrO6", "space_group": "C2", "property": "magnetic ground state among collinear orders", "method": {"name": "r²SCAN+U (U = 1.7 eV on Mn)", "program": "dft", "known_error": "On oxides and halides with a U in our tests, it told rightly whether a magnet has a net moment or is an antiferromagnet in 158 of 184, missed measured ordered moments by 0.3 μB on average, and gave an order to 10 of 11 that really have none. Its competing phases and elements may have used any of our builds. Put on one zero, their energies agreed within 0.13 meV per atom in nine of ten, but about one magnetic run in fifty ended in another state."}, "notes": ["The moments are spins alone, and a site's is that within a sphere whose radius is about 0.4 of its atom's shortest bond. That holds only a third to three quarters of a 4d or 5d ion's spin.", "A label such as O1 counts that element's sites, in the structure's order.", "The values with spin–orbit coupling rest on a further run, with no atom moved and the spins started along c. All the others leave it out.", "The magnetic orders were compared without spin–orbit coupling, which is strong on Ir, and can change which is lowest."], "caution": "Some of these results are doubtful; see the notes after them.", "values": {"magnetic_order": "antiferromagnetic", "kind_of_order_is_decided_in_this_method": true, "net_moment_μB_per_formula_unit": 0.0, "site_moments_μB": {"Mn": [2.59, -2.59], "Ir": [1.08, -1.08], "O1": [0.25, -0.25], "O2": [0.18, -0.18], "O3": [0.18, -0.18]}, "with_spin_orbit": {"sizes_of_spin_moments_μB": {"Mn": 2.58, "Ir": 1.01, "O": 0.19}}, "without_it_on_the_same_k_points": {"sizes_of_spin_moments_μB": {"Mn": 2.59, "Ir": 1.08, "O": 0.2}}, "list_of_orders": [{"order": "the ground state's order (spins opposed in all of the Ir–Mn pairs at 2.89 Å and all of the Mn–Mn pairs at 4.95 Å)", "energy_meV_per_magnetic_atom": -81}, {"order": "Ir opposed to Mn (spins opposed in all of the Ir–Mn pairs at 2.89 Å and none of the Mn–Mn pairs at 4.95 Å)", "energy_meV_per_magnetic_atom": -78}, {"order": "spins opposed in 2/3 of the Ir–Mn pairs at 2.89 Å and all of the Mn–Mn pairs at 4.95 Å", "energy_meV_per_magnetic_atom": -71}, {"order": "parallel spins", "energy_meV_per_magnetic_atom": 0}]}, "structure": {"cell": {"a": 4.91, "b": 8.896, "c": 4.927, "beta": 105.62}, "sites": [["Li", "2a", 0, 0, 0], ["Li", "2a", 0, 0.2981, 0], ["Mn", "2b", 0, 0.8169, 0.5], ["Ir", "2b", 0, 0.4917, 0.5], ["O", "4c", 0.2036, 0.6551, 0.7198], ["O", "4c", 0.2413, 0.9593, 0.7288], ["O", "4c", 0.2514, 0.8449, 0.2726]], "relaxed_in": "r²SCAN+U (U = 1.7 eV on Mn)", "starting_structure": "a calculated one from the Open Quantum Materials Database"}, "ground_state": {"method": "r²SCAN+U", "program": "dft", "energy_above_hull_meV_per_atom": 75}, "notes_on_the_results": {"notes": ["By their coarse meshes of k-points, the list's energies can be several meV off.", "Spins are opposed in all of the Ir–Mn pairs at 2.90 Å.", "This is the lowest state found from 19 collinear starts. The list's distances and energies, per Mn or Ir atom, are from rougher runs with fewer k-points, on the structure relaxed from parallel spins. With the two compared states relaxed and with the full k-points, this state lies 89 meV per Mn or Ir atom below parallel spins. The list leaves out further states, from −70 up.", "The crystal has moments on Ir, which has no U, and in our tests on such compounds the gap in r²SCAN+U was typically a third of HSE06's."]}}